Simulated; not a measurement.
{"formula": "Bi2ZnTiO6", "space_group": "I4mm", "property": "refractive index and optical absorption", "method": {"name": "r²SCAN with spin–orbit coupling, by independent particles, with the shift that would give HSE06's gap without the coupling, and without excitons, local fields or phonons", "program": "dft", "known_error": "In our tests it missed 15 measured gaps of compounds of Tl, Pb or Bi by 0.4 eV on average, mostly too low, and eight refractive indices were 4% too high."}, "notes": ["Each transition is smeared by 0.1 eV, which limits how well an onset is placed.", "The onsets share the error of HSE06's gap. In our tests on 25 oxides of early transition metals to which it gave 2 to 4 eV, HSE06 missed the measured gap, mostly an edge of absorption, by 0.4 eV on average, and was usually too wide.", "The remaining notes are on the crystal's structure and ground state.", "The gap in r²SCAN is typically 20 to 30% too narrow, by our tests.", "With spin–orbit coupling a gap in r²SCAN is usually too narrow, so it needn't be nearer the real one than the gap without."], "caution": "Some of these results are doubtful; see the notes after them.", "structure": {"cell": {"a": 5.288, "c": 9.523}, "sites": [["Bi", "4b", 0, 0.5, 0], ["Zn", "2a", 0, 0, 0.2315], ["Ti", "2a", 0, 0, 0.6988], ["O", "2a", 0, 0, 0.4289], ["O", "2a", 0, 0, 0.8843], ["O", "8c", 0.2497, 0.2497, 0.6404]], "relaxed_in": "r²SCAN", "starting_structure": "a calculated one from the Open Quantum Materials Database"}, "values": {"refractive_index_at_long_wavelengths": 2.39, "electronic_permittivity": 5.69, "refractive_index_at_589_nm": 2.5, "refractive_index_at_589_nm_by_polarisation": {"across c": 2.57, "along c": 2.37}, "birefringence_at_long_wavelengths": 0.158, "birefringence_at_589_nm": 0.204, "abbe_number": null, "onset_of_direct_absorption_at_1_per_μm_eV": 3.56, "onset_above_band_gap_eV": 1.12, "onset_of_direct_absorption_at_10_per_μm_eV": 3.73, "direct_absorption_at_589_nm_per_μm": 0, "efficiency_of_an_ideal_solar_cell_0.5_μm_thick_by_direct_absorption_percent": 0.6}, "ground_state": {"method": "r²SCAN", "program": "dft", "energy_above_hull_meV_per_atom": 50, "magnetic_order": "none"}, "notes_on_the_results": {"notes": ["Every transition is moved up by 0.86 eV, which without the coupling would make the least direct gap 3.82 eV, as in HSE06. The coupling narrows r²SCAN's least direct gap by 0.26 eV, to 2.70 eV, which the shift makes 3.56 eV. It narrows r²SCAN's band gap by 0.28 eV, and the same change turns the 2.72 eV in HSE06 into 2.44 eV.", "Some polarisation reaches 1 per μm at 3.56 eV, and at 3.69 eV all of them do, a spread of 0.13 eV. By axis, it is first reached at 3.56 eV across c and 3.69 eV along c.", "Up to 11 eV, the mean ε₂, smoothed by 0.1 eV, has peaks of 5.5 at 4.3 eV and 7.6 at 6.8 eV.", "The mean index rises by 0.0997 from 656 to 486 nm, for an Abbe number of 15.1, which doesn't count, since with phonons the crystal would absorb some of that light across its indirect gap.", "Sunlight (AM1.5G) offers 7.0 mA/cm² above the band gap of 2.44 eV, of which a film 500 nm thick on a mirror, with no reflection at its front, absorbs 0.3 by direct transitions. With only the radiative loss of a perfect absorber with that gap, a film's efficiency would be 0.6%. With so indirect a gap a real film also absorbs with a phonon's help, as silicon does, and could be far more efficient.", "Without the coupling, by the same functional and shift, absorption would reach 1 per μm at 3.89 eV, which is 1.17 eV above its band gap of 2.72 eV; the spread between polarisations would be 0.18 eV; the index at 589 nm would be 2.43; the Abbe number would be 19.2; a film's efficiency would be 0.1%.", "The remaining notes are on the crystal's structure and ground state.", "Another structure of this formula, one from the Materials Project in space group Cm, lies 15 meV per atom below the crystal."]}, "run_times": {"this_property": ["HSE06 single point with band energies (10 atoms, 75 k-points, bands at 4 k-points): 18 s on 16 vCPUs (AMD EPYC).", "r²SCAN+SOC single point with band energies (10 atoms, 75 k-points, with a search for the band edges over many further k-points): 12 s on 16 vCPUs (AMD EPYC).", "r²SCAN+SOC single point with independent-particle optics (10 atoms, 147 k-points, 18,375-point k-mesh for the optics, 160 bands): 15 min on 16 vCPUs (AMD EPYC).", "r²SCAN single point with independent-particle optics (10 atoms, 147 k-points, 18,375-point k-mesh for the optics, 80 bands): 1.7 min on 16 vCPUs (AMD EPYC).", "r²SCAN single point with independent-particle optics (10 atoms, 128 k-points, 80 bands, k·p interpolation between the k-points): 40 s on 4 vCPUs (AMD EPYC).", "Together these used 4.6 vCPU-hours."]}}